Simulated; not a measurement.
{"formula": "Ag2ZnSnTe4", "space_group": "I-42m", "property": "Mössbauer parameters", "of": {"nucleus": "119Sn"}, "method": {"name": "r²SCAN+rVV10", "program": "dft", "known_error": "In our tests its isomer shifts missed 27 measured ones by 0.12 mm/s on average, and its splittings were typically a quarter off, and too large for tin(II)."}, "notes": ["The parameters are for atoms at rest. Velocities are for the γ ray of 23.87 keV. The splitting has the sign of eQVzz, for the excited level's tabulated quadrupole moment Q of −132 mb (Stone, IAEA, INDC(NDS)-0833, 2021).", "The isomer shift is against CaSnO₃ or SnO₂, from the density at the nucleus by a straight line that is fitted to the measured shifts of 27 sites. How well it ranks similar crystals hasn't been tested.", "Spin–orbit coupling is left out, which can move the gradients at and beside Sn and Te. In our tests it moved some heavy elements' by next to nothing, and Bi's in Bi₂Se₃ by over half.", "The remaining notes are on the crystal's structure and ground state.", "r²SCAN+rVV10 puts Cu's and Ag's filled d levels too high, so such a compound's gap is typically 0.6 to 1.1 eV too narrow, and can close."], "structure": {"cell": {"a": 6.231, "c": 13.017}, "sites": [["Ag", "4d", 0, 0.5, 0.25], ["Zn", "2a", 0, 0, 0], ["Sn", "2b", 0, 0, 0.5], ["Te", "8i", 0.2593, 0.2593, 0.3765]], "relaxed_in": "r²SCAN+rVV10", "starting_structure": "a guess, made by putting other elements into a structure that a learned potential had relaxed, and scaling its cell"}, "values": {"sites": {"Sn": {"isomer_shift_mm_per_s": 1.97, "quadrupole_splitting_mm_per_s": -0.16, "Vzz_1e21_V_per_m2": 1.87, "asymmetry": 0, "Vzz_axis": "along c"}}}, "ground_state": {"method": "r²SCAN+rVV10", "program": "dft", "energy_above_hull_meV_per_atom": 37, "magnetic_order": "none"}, "notes_on_the_results": {"notes": ["By Löwdin's projections, Sn's valence shell holds 1.41 s and 2.20 p electrons, of which the p orbital along the axis of Vzz holds 0.71 electrons, and the two across it 0.74 each on average. These counts move charge from anions to cations, so they compare only between sites with like neighbours, and to about 0.03 electron. In our tests an imbalance of under 0.2 electron followed the gradient poorly. In a few test crystals an s electron was worth about +3.6 mm/s of shift, and a p electron −0.4."]}, "run_times": {"this_property": ["r²SCAN+rVV10 single point with electric field gradients, 2 runs (8 atoms): 17 s (800 k-points) and 26 s (1,600 k-points) on 16 vCPUs (AMD EPYC).", "r²SCAN+rVV10 single point (8 atoms, 392 k-points): 43 s on 4 vCPUs (AMD EPYC).", "Together these used 14 vCPU-minutes."]}}